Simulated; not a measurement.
{"property": "binding energies and charge levels of a defect pair", "host": "In₀.₅Ga₀.₅As, with In and Ga in alternate (001) planes (the real alloy is mostly random)", "formula": "InGaAs2", "space_group": "P-4m2", "defect": "Si on a site of Ga next to a vacancy of Ga", "symbol": "Si_Ga–v_Ga", "method": "The defects' values and the gaps are calculated by DFT, and not measured. The main ones are the hybrid HSE06's, with r²SCAN's beside them where those were obtained. The program is the DFT code, a plane-wave PAW code, at 420 eV, with one mean-value k-point in each supercell. In every functional the cell is held at r²SCAN's lattice, and the host's sites and the distances between them are r²SCAN's. At each charge r²SCAN relaxed many starts in the small cell (sites, bonds made or broken, spins and random moves), and the best of those in the main cell. HSE06 then relaxed the best few at the charges that might be stable, with further starts where a carrier might settle on one atom. In the main cell the lowest states' energies add r²SCAN's change from that k-point to a 2×2×2 mesh. Charged cells have Kumagai and Oba's correction (Phys. Rev. B 89, 195205), by our own code, with the static permittivity. Band edges are the perfect crystal's in the same functional, a hybrid's from a coarse mesh plus r²SCAN's change to a fine one, and they aren't shifted to the measured gap. As a check of the size, r²SCAN's lowest structures were relaxed again in the large cell. There is no spin–orbit coupling, dispersion term or vibrational energy. Each run's spin is collinear and fixed. Open shells with no net spin were tried only on dangling bonds in a covalent crystal, or where some moments had turned over by themselves. Holes on separate anions were mostly tried only with parallel spins, so their net spin is undecided.", "known_error": "Against 60 measured levels of pairs, most of them in Si and none a deep one in an oxide, this method's HSE06 missed by 0.09 eV on average and by at most 0.42, so close levels or spins may be in the wrong order, and 14 of the 60 came out metastable or at or beyond a band's edge. Against 18 measured binding energies HSE06 missed by 0.21 eV on average and by at most 0.74, nearly always binding too strongly. Other functionals' values weren't checked against measurements. Levels in wide-gap oxides and nitrides are probably less sure, since they move with the share of exact exchange. The large cell moved about 95% of r²SCAN's levels and bindings by 0.09 eV or less, though it tends to move a layered host's further. Searching 61 defects again, with three times the random moves, found a lower state in HSE06 for 5 of them, by 0.2 to 0.5 eV, and at 7 of 183 stable charges.", "definitions": "The two parts are nearest neighbours of their kinds of site, and an interstitial lies beside its partner or on an atom beside it. A binding energy is the separate parts' energy less the pair's, so it's positive where they attract. At a fixed charge the parts share it in the cheapest way that their counted states allow, which may leave a hole (h⁺) or an electron (e⁻) to the crystal. At a given Fermi level each has its own stable charge, and electrons come and go at that level. A neutral defect is the lowest of its neutral state and its charged ones with their carriers given to the crystal, at the band's edge or self-trapped. Each charge has the lowest sites, shape and spin that were found for it, so a level may join states on unlike sites. Levels are thermodynamic. Stable charges, structures and unlabelled values are HSE06's. A level at or just beyond an edge is of a localised state, and may lie inside the real gap, above all where HSE06's is too narrow. Another functional's values are for the same charges, from its own valence band, and may lie outside its own gap. They're left out where no such state was obtained in it, or its lowest isn't counted. A state isn't counted if a carrier has over 30% of its weight spread on the far half of the atoms, so shallow, hydrogen-like levels are missing, and such a donor or acceptor shows as charged across the gap. Nor is one in which the host breaks down at an extreme charge, by joining its anions with more holes than the parts bring or by further atoms leaving their sites, though most that have a milder charge's shape do count, as do most pairs with v_O at +2. Such states weren't searched in full. A state's energy is its cell's less the perfect cell's, with its electrons exchanged at the valence band's top and no reservoir for its atoms. Its nearest atoms are in Å from its middle. An atom's moment is the spin in its share of the cell, which can be a neighbour's dangling bond's. A small v is a vacancy.", "notes_with_values_in_HSE06_unless_they_name_another_method": ["Some of these results are doubtful; see the notes after them."], "band_gap_eV": {"HSE06": 0.63, "r2SCAN": 0.29}, "binding_energies": {"at_fixed_charge": [{"reaction": "Si_Ga(+1) + v_Ga(-2) → Si_Ga–v_Ga(-1)", "binding_eV": {"HSE06": 0.71, "r2SCAN": 0.69, "r2SCAN_in_the_large_cell": 0.64}}, {"reaction": "Si_Ga(+1) + v_Ga(-3) → Si_Ga–v_Ga(-2)", "binding_eV": {"HSE06": 0.88, "r2SCAN": 0.86, "r2SCAN_in_the_large_cell": 0.83}}], "by_fermi_level_in_HSE06": [{"fermi_level": "the valence band's top", "reaction": "Si_Ga(+1) + v_Ga(-1) + e⁻ → Si_Ga–v_Ga(-1)", "doubt": "Undecided, since in HSE06 it would move by -0.3 eV with the rearranged states that aren't counted.", "binding_eV": {"HSE06": 0.37}}, {"fermi_level": "mid-gap", "reaction": "Si_Ga(+1) + v_Ga(-1) + e⁻ → Si_Ga–v_Ga(-1)", "binding_eV": {"HSE06": 0.69}}, {"fermi_level": "the conduction band's bottom", "reaction": "Si_Ga(+1) + v_Ga(-3) → Si_Ga–v_Ga(-2)", "binding_eV": {"HSE06": 0.88}}], "between_neutral_defects_in_HSE06": {"binding_eV": {"HSE06": 1.0}, "with_their_carriers_in_the_crystal": ["Si_Ga–v_Ga(-1)", "Si_Ga(+1)", "v_Ga(-1)"]}, "further_apart_in_r2SCAN": {"charge": -2, "about": "Some pairings beyond nearest neighbours, on the nearest pair's kinds of site, each relaxed once at its spin, with no search. A negative energy means that it's bound more strongly.", "pairings": [{"sites_apart_Å": 5.87, "energy_above_the_nearest_pair_eV": {"r2SCAN": 0.26}}, {"sites_apart_Å": 5.92, "energy_above_the_nearest_pair_eV": {"r2SCAN": 0.29}}]}}, "stable_charges_in_HSE06": [-1, -2], "charge_transition_levels": [{"transition": "(-1/-2)", "above_valence_band_eV": {"HSE06": 0.37, "r2SCAN": 0.24, "r2SCAN_in_the_large_cell": 0.22}, "below_conduction_band_in_HSE06_eV": 0.26}], "parts_alone": {"Si_Ga": {"stable_charges_in_HSE06": [1], "charge_transition_levels": []}, "v_Ga": {"stable_charges_in_HSE06": [-1, -2, -3], "charge_transition_levels": [{"transition": "(-1/-2)", "above_valence_band_eV": {"HSE06": 0.33, "r2SCAN": 0.25, "r2SCAN_in_the_large_cell": 0.21}, "below_conduction_band_in_HSE06_eV": 0.3}, {"transition": "(-2/-3)", "above_valence_band_eV": {"HSE06": 0.55, "r2SCAN": 0.41, "r2SCAN_in_the_large_cell": 0.41}, "below_conduction_band_in_HSE06_eV": 0.08}]}}, "states": [{"method": "HSE06, with r²SCAN's change to the finer mesh in its energy", "charge": 0, "stable_for_fermi_levels_eV": null, "net_spin_μB": 0, "structure": "One Si lies on a 4-fold site of Ga, with 4 As at 2.35 to 2.43 Å. A 4-fold site of Ga is empty, 4.17 Å from the Si.", "energy_eV": {"HSE06": 6934.992}, "of_which_Kumagai_Oba_correction_eV": 0}, {"method": "HSE06, with r²SCAN's change to the finer mesh in its energy", "charge": -1, "stable_for_fermi_levels_eV": [0.0, 0.37], "net_spin_μB": 1, "structure": "One Si lies on a 4-fold site of Ga, with 4 As at 2.35 to 2.43 Å. A 4-fold site of Ga is empty, 4.17 Å from the Si. Its largest moments, in μB, are 0.54 on As.", "energy_eV": {"HSE06": 6934.982}, "of_which_Kumagai_Oba_correction_eV": 0.141, "nearest_atoms": ["Si -2.09 0.00 -0.04", "As 2.13 1.87 1.17", "As 2.15 -1.89 1.17", "As 0.01 0.01 -1.10", "As -4.14 0.00 -1.30", "As -2.05 -1.98 1.35", "As -2.05 1.98 1.36", "As 4.24 0.00 -1.29"]}, {"method": "HSE06, with r²SCAN's change to the finer mesh in its energy", "charge": -2, "stable_for_fermi_levels_eV": [0.37, 0.63], "net_spin_μB": 0, "structure": "One Si lies on a 4-fold site of Ga, with 4 As at 2.35 to 2.43 Å. A 4-fold site of Ga is empty, 4.17 Å from the Si.", "energy_eV": {"HSE06": 6935.352}, "of_which_Kumagai_Oba_correction_eV": 0.424, "nearest_atoms": ["Si 2.09 0.00 -0.04", "As -2.10 1.87 1.19", "As -2.10 -1.89 1.21", "As -4.00 0.01 -1.14", "As -0.01 0.01 -1.09", "As 4.14 0.00 -1.30", "As 2.06 -1.98 1.36", "As 2.06 1.98 1.36"]}], "search": {"charges_tried": [-4, -3, -2, -1, 0, 1, 2], "r2SCAN_relaxations_in_the_small_cell": 346, "r2SCAN_relaxations_in_the_main_cell": 64, "HSE06_relaxations": 7}, "host_crystal": {"lattice": "relaxed in r²SCAN", "primitive_cell_Å": ["4.1527 0.0000 0.0000", "0.0000 4.1527 0.0000", "0.0000 0.0000 5.9236"], "atoms_Å": ["In 0.0000 0.0000 0.0000", "Ga 2.0764 2.0764 2.9618", "As 0.0000 2.0764 1.5987", "As 2.0764 0.0000 4.3249"], "static_permittivity_in_r2SCAN_xx_yy_zz": [13.7, 13.7, 13.3], "supercells": {"small": {"atoms": 64, "nearest_image_Å": 11.7}, "main": {"atoms": 216, "nearest_image_Å": 17.6, "matrix": [[3, -3, 0], [3, 3, 0], [0, 0, 3]], "k_point": [0.23, -0.23, -0.25]}, "large": {"atoms": 408, "nearest_image_Å": 24.2}}}, "notes_on_the_results": {"notes_with_values_in_HSE06_unless_they_name_another_method": ["Si_Ga–v_Ga(-2) is metastable: in r²SCAN the same atoms are 0.17 eV lower as another defect, which isn't counted and wasn't itself searched. There: One In lies on a 4-fold site of Ga, with 4 As at 2.64 to 2.67 Å. One Si lies on a 4-fold site of In, with 4 As at 2.34 to 2.44 Å. A 4-fold site of Ga is empty, 4.04 Å from the In and 4.19 Å from the Si. Those two atoms are 3.99 Å apart.", "In HSE06, for Fermi levels from 0.00 to 0.15 eV, the atoms of Si_Ga–v_Ga are lowest at the charge +1, by up to 0.29 eV, with an atom on or near another's site. That is taken as another defect and isn't counted, so the charges that are given as stable there are only metastable. There: One As lies 0.51 Å from a 4-fold site of Ga, with 3 As at 2.45 to 2.95 Å. One Si lies on a 4-fold site of Ga, with 4 As at 2.37 to 2.43 Å. A 4-fold site of As is empty, 2.28 Å from the As and 4.82 Å from the Si. Those two atoms are 4.53 Å apart. Of the host's other atoms, these have drawn together: In–In from 4.15 to 3.03 Å. Its largest moments, in μB, are 0.43 on As and 0.14 on As.", "In r²SCAN, at some Fermi levels, the atoms of Si_Ga–v_Ga are lower as another defect of charge +2, which isn't counted. There: One As lies on a 4-fold site of Ga, with 3 As at 2.48 to 2.56 Å. One Si lies on a 4-fold site of Ga, with 4 As at 2.40 to 2.44 Å. A 4-fold site of As is empty, 2.39 Å from the As and 4.76 Å from the Si. Those two atoms are 4.04 Å apart. Of the host's other atoms, these have drawn together: In–In from 4.15 to 3.02 Å.", "v_Ga(-1) has another spin within 0.1 eV, so its spin is undecided.", "In r²SCAN, at some Fermi levels, the atoms of v_Ga are lower as another defect of charge +1, which isn't counted. There: One As lies on a 4-fold site of Ga, with 3 As at 2.48 to 2.51 Å. A 4-fold site of As is empty, 2.41 Å from the As. Of the host's other atoms, these have drawn together: In–In from 4.15 to 3.02 Å.", "v_Ga(+3) has a state in which atoms of the host have joined or left their sites to take the further holes, which isn't counted. It would lie under the less positive charges for a Fermi level below 0.16 eV."]}, "run_times": ["search of many r²SCAN relaxations, four at a time, in the small cell, 12 runs (63 to 64 atoms): 1,378 to 3,069 s each on 16 vCPUs (AMD EPYC).", "r²SCAN relaxation, in the main cell, 67 runs: 7 to 23 s each on one H100.", "HSE06 band edges, in the primitive cell (4 atoms): 13 s on 32 vCPUs (AMD EPYC).", "r²SCAN band edges, in the primitive cell, 2 runs (4 atoms): 5 to 14 s each on 32 vCPUs (AMD EPYC).", "HSE06 relaxation, in the main cell, 8 runs: 20 to 127 s each on one H100.", "r²SCAN single point, in the main cell on 2×2×2 k-points, 14 runs: 12 to 23 s each on one H100.", "r²SCAN single point, in the main cell, 4 runs: 6 to 9 s each on one H100.", "r²SCAN relaxation, in the large cell, 4 runs: 15 to 68 s each on one H100."]}